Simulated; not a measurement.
{"formula": "RuO2", "space_group": "P4_2/mnm", "property": "relaxed structure and ground state", "method": {"name": "rVV10", "program": "VASP 6.6.1", "in_general": "The crystal is relaxed with density functional theory in VASP, a plane-wave PAW code, using rVV10, a nonlocal van der Waals functional, with spin. DFT starts from a learned potential's guess (PET-MAD or PET-OMat) where that lies near the starting structure, and from the starting structure too where the guess goes far. A few collinear magnetic orders are tried wherever a moment survives, and the relaxation keeps the starting symmetry unless such an order lowers it. All this is at 0 K, for perfectly ordered crystals, without zero-point energy, spin–orbit coupling or a Hubbard U. VASP gives the energies, forces and stresses, and our own optimiser moves the atoms and the cell, with the stress corrected for the finite cutoff."}, "structure": {"cell": {"a": 4.544, "c": 3.157}, "sites": [["Ru", "2a", 0, 0, 0], ["O", "4f", 0.3057, 0.3057, 0]], "relaxed_in": "rVV10", "starting_structure": "a measured one from the Crystallography Open Database", "before_relaxation": {"space_group": "P4_2/mnm", "cell": {"a": 4.492, "c": 3.107}, "sites": [["Ru", "2a", 0, 0, 0], ["O", "4f", 0.3058, 0.3058, 0]]}}, "values": {"volume_Å3_per_atom": 10.86, "density_g_per_cm3": 6.78, "formation_energy_eV_per_atom": -1.247, "band_gap_eV": 0.0, "magnetic_order": "none"}, "measured": ["Measured at an unlisted temperature: a = 4.492 Å and c = 3.107 Å (Baur and Khan, Acta Crystallographica B, 1971; COD 9007541). The relaxed volume is 4.0% larger. In the measured cell, the relaxed fractional coordinates put every atom within 0.01 Å of its measured place."], "notes_on_the_results": {"notes": ["Relaxed RuO₂: space group P4_2/mnm, 6 atoms in the primitive cell, 10.86 Å³ per atom, 6.78 g/cm³", "Neighbours: Ru has 6 O (2 at 1.96 and 4 at 2.01 Å) [RuO₆ octahedron, angles 77 to 103°]. O has 3 Ru (1 at 1.96 and 2 at 2.01 Å). The shortest Ru–Ru distance is 3.16 Å.", "Formation energy: −1.247 eV per atom, from hcp Ru (space group P6_3/mmc) and O₂ molecules.", "Magnetism: no moments. No lower state came from starting with parallel or opposed spins.", "Band gap (rVV10): none, so it is a metal. The density of states at the Fermi level, averaged over about 0.1 eV, is 0.59 per eV per atom."]}, "run_times": {"this_calculation": ["VASP, rVV10 single point, 10 runs: from 17 s (6 atoms, 200 k-points, light settings) to 1.8 min (12 atoms, 100 k-points, spin-polarised, light settings) on 16 vCPUs, summing to 9.1 min.", "The learned potential PET-OMat, finite-difference Hessian to precondition DFT's relaxation (6 atoms): 9 s on 4 vCPUs (AMD EPYC).", "VASP, rVV10 relaxation (6 atoms, 300 k-points, 3 steps): 77 s on 16 vCPUs (AMD EPYC).", "VASP, rVV10 single point with band energies (6 atoms, 648 k-points, bands at 165 k-points): 75 s on 16 vCPUs (AMD EPYC).", "Together these used 3.1 vCPU-hours."]}}